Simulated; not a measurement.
{"series": "Responses to fields and strains: HfO2 with n N on anion sites and n F on anion sites, in a cell of 32 formula units, stress-free", "what_changes": "the number n", "about": "These values are gathered from the members' own records, and the series may have further members that aren't given here. A pair of members is compared in the methods that have both. The methods disagree on it if two put it in opposite orders, each by more than any stated margin, and it's otherwise too close to tell if one is within that margin. Signs are counted likewise. A percentage is null where the mean size is within the margin. Agreement between methods doesn't show that they're right.", "quantities": [{"quantity": "the polar phase's mean static permittivity", "methods_and_checks": ["DFT, for one domain at 0 K, from structures that the learned potential PET-MAD proposed. Each functional has its own relaxations. Against measurements, the static permittivity of stress-free cells in r²SCAN+rVV10 had errors of −31 to +145% (8 values) in HfO2 and its alloys and −11 to +27% (6 values) in ZrO2 and its alloys."], "members": [{"member": "n = 0 (Hf32O64)", "r²SCAN+rVV10": 20.9, "r²SCAN": 21.6, "PBEsol": 22.3, "LDA": 21.1, "HSE06": 20.8}, {"member": "n = 1 (Hf32O62NF)", "r²SCAN+rVV10": 20.8, "r²SCAN": 21.4, "PBEsol": 22.1, "LDA": 20.9, "HSE06": 20.6}, {"member": "n = 2 (Hf32O60N2F2)", "r²SCAN+rVV10": 20.7, "r²SCAN": 21.4, "PBEsol": 22.0, "LDA": 20.9, "HSE06": 20.6}], "agreement": {"margin": 0.2, "all methods": {"on_each_member's_sign": {"agree": 3, "disagree": 0}, "on_each_pair's_order": {"agree": 0, "disagree": 0, "too_close_to_tell": 3}}, "r²SCAN against r²SCAN+rVV10": {"on_each_member's_sign": {"agree": 3, "disagree": 0}, "on_each_pair's_order": {"agree": 0, "disagree": 0, "too_close_to_tell": 3}, "mean_difference": 0.667, "mean_absolute_difference_as_percent_of_the_mean_size": 3.2, "mean_absolute_difference_in_changes_between_members_as_percent_of_their_mean_size": null}, "PBEsol against r²SCAN+rVV10": {"on_each_member's_sign": {"agree": 3, "disagree": 0}, "on_each_pair's_order": {"agree": 0, "disagree": 0, "too_close_to_tell": 3}, "mean_difference": 1.33, "mean_absolute_difference_as_percent_of_the_mean_size": 6.4, "mean_absolute_difference_in_changes_between_members_as_percent_of_their_mean_size": null}, "LDA against r²SCAN+rVV10": {"on_each_member's_sign": {"agree": 3, "disagree": 0}, "on_each_pair's_order": {"agree": 0, "disagree": 0, "too_close_to_tell": 3}, "mean_difference": 0.167, "mean_absolute_difference_as_percent_of_the_mean_size": 0.8, "mean_absolute_difference_in_changes_between_members_as_percent_of_their_mean_size": null}, "HSE06 against r²SCAN+rVV10": {"on_each_member's_sign": {"agree": 3, "disagree": 0}, "on_each_pair's_order": {"agree": 0, "disagree": 0, "too_close_to_tell": 3}, "mean_difference": -0.133, "mean_absolute_difference_as_percent_of_the_mean_size": 0.6, "mean_absolute_difference_in_changes_between_members_as_percent_of_their_mean_size": null}}}, {"quantity": "the polar phase's e33, in C/m²", "methods_and_checks": ["DFT, for one domain at 0 K, from structures that the learned potential PET-MAD proposed. Each functional has its own relaxations. Signs are for an axis along the polarisation, as counted from the fluorite structure. This quantity wasn't checked against measurements in HfO2 or ZrO2."], "members": [{"member": "n = 0 (Hf32O64)", "r²SCAN+rVV10": -1.4, "r²SCAN": -1.27, "PBEsol": -1.34, "LDA": -1.47, "HSE06": -1.3}, {"member": "n = 1 (Hf32O62NF)", "r²SCAN+rVV10": -1.27, "r²SCAN": -1.16, "PBEsol": -1.21, "LDA": -1.34, "HSE06": -1.18}, {"member": "n = 2 (Hf32O60N2F2)", "r²SCAN+rVV10": -1.11, "r²SCAN": -1.0, "PBEsol": -1.05, "LDA": -1.17, "HSE06": -1.03}], "agreement": {"margin": 0.015, "all methods": {"on_each_member's_sign": {"agree": 3, "disagree": 0}, "on_each_pair's_order": {"agree": 3, "disagree": 0}}, "r²SCAN against r²SCAN+rVV10": {"on_each_member's_sign": {"agree": 3, "disagree": 0}, "on_each_pair's_order": {"agree": 3, "disagree": 0}, "mean_difference": 0.117, "mean_absolute_difference_as_percent_of_the_mean_size": 9.3, "mean_absolute_difference_in_changes_between_members_as_percent_of_their_mean_size": 6.9}, "PBEsol against r²SCAN+rVV10": {"on_each_member's_sign": {"agree": 3, "disagree": 0}, "on_each_pair's_order": {"agree": 3, "disagree": 0}, "mean_difference": 0.06, "mean_absolute_difference_as_percent_of_the_mean_size": 4.8, "mean_absolute_difference_in_changes_between_members_as_percent_of_their_mean_size": 0.0}, "LDA against r²SCAN+rVV10": {"on_each_member's_sign": {"agree": 3, "disagree": 0}, "on_each_pair's_order": {"agree": 3, "disagree": 0}, "mean_difference": -0.0667, "mean_absolute_difference_as_percent_of_the_mean_size": 5.3, "mean_absolute_difference_in_changes_between_members_as_percent_of_their_mean_size": 3.4}, "HSE06 against r²SCAN+rVV10": {"on_each_member's_sign": {"agree": 3, "disagree": 0}, "on_each_pair's_order": {"agree": 3, "disagree": 0}, "mean_difference": 0.09, "mean_absolute_difference_as_percent_of_the_mean_size": 7.1, "mean_absolute_difference_in_changes_between_members_as_percent_of_their_mean_size": 6.9}}}, {"quantity": "the polar phase's d33 with its plane clamped, in pm/V", "methods_and_checks": ["DFT, for one domain at 0 K, from structures that the learned potential PET-MAD proposed. Each functional has its own relaxations. Signs are for an axis along the polarisation, as counted from the fluorite structure. This quantity wasn't checked against measurements in HfO2 or ZrO2."], "members": [{"member": "n = 0 (Hf32O64)", "r²SCAN+rVV10": -3.42, "r²SCAN": -3.1, "PBEsol": -3.42, "LDA": -3.64, "HSE06": -3.11}, {"member": "n = 1 (Hf32O62NF)", "r²SCAN+rVV10": -3.09, "r²SCAN": -2.8, "PBEsol": -3.08, "LDA": -3.27, "HSE06": -2.83}, {"member": "n = 2 (Hf32O60N2F2)", "r²SCAN+rVV10": -2.67, "r²SCAN": -2.41, "PBEsol": -2.64, "LDA": -2.83, "HSE06": -2.43}], "agreement": {"margin": 0.05, "all methods": {"on_each_member's_sign": {"agree": 3, "disagree": 0}, "on_each_pair's_order": {"agree": 3, "disagree": 0}}, "r²SCAN against r²SCAN+rVV10": {"on_each_member's_sign": {"agree": 3, "disagree": 0}, "on_each_pair's_order": {"agree": 3, "disagree": 0}, "mean_difference": 0.29, "mean_absolute_difference_as_percent_of_the_mean_size": 9.5, "mean_absolute_difference_in_changes_between_members_as_percent_of_their_mean_size": 8.0}, "PBEsol against r²SCAN+rVV10": {"on_each_member's_sign": {"agree": 3, "disagree": 0}, "on_each_pair's_order": {"agree": 3, "disagree": 0}, "mean_difference": 0.0133, "mean_absolute_difference_as_percent_of_the_mean_size": 0.4, "mean_absolute_difference_in_changes_between_members_as_percent_of_their_mean_size": 4.0}, "LDA against r²SCAN+rVV10": {"on_each_member's_sign": {"agree": 3, "disagree": 0}, "on_each_pair's_order": {"agree": 3, "disagree": 0}, "mean_difference": -0.187, "mean_absolute_difference_as_percent_of_the_mean_size": 6.1, "mean_absolute_difference_in_changes_between_members_as_percent_of_their_mean_size": 8.0}, "HSE06 against r²SCAN+rVV10": {"on_each_member's_sign": {"agree": 3, "disagree": 0}, "on_each_pair's_order": {"agree": 3, "disagree": 0}, "mean_difference": 0.27, "mean_absolute_difference_as_percent_of_the_mean_size": 8.8, "mean_absolute_difference_in_changes_between_members_as_percent_of_their_mean_size": 9.3}}}, {"quantity": "the tetragonal phase's mean static permittivity", "methods_and_checks": ["DFT, for one domain at 0 K, from structures that the learned potential PET-MAD proposed. Each functional has its own relaxations. Against measurements, the static permittivity of stress-free cells in r²SCAN+rVV10 had errors of −31 to +145% (8 values) in HfO2 and its alloys and −11 to +27% (6 values) in ZrO2 and its alloys."], "members": [{"member": "n = 0 (Hf32O64)", "r²SCAN+rVV10": 79.6, "r²SCAN": 122.1, "PBEsol": 85.4, "LDA": 56.2, "HSE06": 81.3}, {"member": "n = 1 (Hf32O62NF)", "note": "In PBEsol the tetragonal cell has distorted with the cell's own period, and only 44% of the Hf and Zr that could have eight bonds keep them. That can halve its permittivity. The other methods are in a less distorted form. The tetragonal phase's ions don't respond linearly to fields of ±1 MV/cm in r²SCAN+rVV10, so its linear values may hold only for much smaller ones. The tetragonal phase's atoms moved further after its cell was relaxed, which leaves a stress of 2.9 GPa in PBEsol.", "r²SCAN+rVV10": 126.2, "PBEsol": 31.2, "LDA": 59.4}, {"member": "n = 2 (Hf32O60N2F2)", "note": "In every method the tetragonal cell has distorted with the cell's own period, and only 44 to 47% of the Hf and Zr that could have eight bonds keep them. That can halve its permittivity.", "r²SCAN+rVV10": 28.2, "r²SCAN": 29.0, "PBEsol": 29.6, "LDA": 28.1, "HSE06": 27.2}], "agreement": {"margin": 0.6, "all methods": {"on_each_member's_sign": {"agree": 3, "disagree": 0}, "on_each_pair's_order": {"agree": 2, "disagree": 1}}, "PBEsol against r²SCAN+rVV10": {"on_each_member's_sign": {"agree": 3, "disagree": 0}, "on_each_pair's_order": {"agree": 2, "disagree": 1}, "mean_difference": -29.3, "mean_absolute_difference_as_percent_of_the_mean_size": 43.7, "mean_absolute_difference_in_changes_between_members_as_percent_of_their_mean_size": 102.9}, "LDA against r²SCAN+rVV10": {"on_each_member's_sign": {"agree": 3, "disagree": 0}, "on_each_pair's_order": {"agree": 3, "disagree": 0}, "mean_difference": -30.1, "mean_absolute_difference_as_percent_of_the_mean_size": 38.6, "mean_absolute_difference_in_changes_between_members_as_percent_of_their_mean_size": 68.1}, "r²SCAN against r²SCAN+rVV10": {"on_each_member's_sign": {"agree": 2, "disagree": 0}, "on_each_pair's_order": {"agree": 1, "disagree": 0}, "mean_difference": 21.6, "mean_absolute_difference_as_percent_of_the_mean_size": 40.2, "mean_absolute_difference_in_changes_between_members_as_percent_of_their_mean_size": 81.1}, "HSE06 against r²SCAN+rVV10": {"on_each_member's_sign": {"agree": 2, "disagree": 0}, "on_each_pair's_order": {"agree": 1, "disagree": 0}, "mean_difference": 0.35, "mean_absolute_difference_as_percent_of_the_mean_size": 2.5, "mean_absolute_difference_in_changes_between_members_as_percent_of_their_mean_size": 5.3}}}, {"quantity": "the monoclinic phase's mean static permittivity", "methods_and_checks": ["DFT, for one domain at 0 K, from structures that the learned potential PET-MAD proposed. Each functional has its own relaxations. Against measurements, the static permittivity of stress-free cells in r²SCAN+rVV10 had errors of −31 to +145% (8 values) in HfO2 and its alloys and −11 to +27% (6 values) in ZrO2 and its alloys."], "members": [{"member": "n = 0 (Hf32O64)", "r²SCAN+rVV10": 17.3, "r²SCAN": 17.6, "PBEsol": 18.2, "LDA": 17.5, "HSE06": 17.0}, {"member": "n = 1 (Hf32O62NF)", "r²SCAN+rVV10": 17.2, "r²SCAN": 17.5, "PBEsol": 18.1, "LDA": 17.3, "HSE06": 16.8}, {"member": "n = 2 (Hf32O60N2F2)", "r²SCAN+rVV10": 17.1, "r²SCAN": 17.5, "PBEsol": 18.0, "LDA": 17.3, "HSE06": 16.8}], "agreement": {"margin": 0.2, "all methods": {"on_each_member's_sign": {"agree": 3, "disagree": 0}, "on_each_pair's_order": {"agree": 0, "disagree": 0, "too_close_to_tell": 3}}, "r²SCAN against r²SCAN+rVV10": {"on_each_member's_sign": {"agree": 3, "disagree": 0}, "on_each_pair's_order": {"agree": 0, "disagree": 0, "too_close_to_tell": 3}, "mean_difference": 0.333, "mean_absolute_difference_as_percent_of_the_mean_size": 1.9, "mean_absolute_difference_in_changes_between_members_as_percent_of_their_mean_size": null}, "PBEsol against r²SCAN+rVV10": {"on_each_member's_sign": {"agree": 3, "disagree": 0}, "on_each_pair's_order": {"agree": 0, "disagree": 0, "too_close_to_tell": 3}, "mean_difference": 0.9, "mean_absolute_difference_as_percent_of_the_mean_size": 5.2, "mean_absolute_difference_in_changes_between_members_as_percent_of_their_mean_size": null}, "LDA against r²SCAN+rVV10": {"on_each_member's_sign": {"agree": 3, "disagree": 0}, "on_each_pair's_order": {"agree": 0, "disagree": 0, "too_close_to_tell": 3}, "mean_difference": 0.167, "mean_absolute_difference_as_percent_of_the_mean_size": 1.0, "mean_absolute_difference_in_changes_between_members_as_percent_of_their_mean_size": null}, "HSE06 against r²SCAN+rVV10": {"on_each_member's_sign": {"agree": 3, "disagree": 0}, "on_each_pair's_order": {"agree": 0, "disagree": 0, "too_close_to_tell": 3}, "mean_difference": -0.333, "mean_absolute_difference_as_percent_of_the_mean_size": 1.9, "mean_absolute_difference_in_changes_between_members_as_percent_of_their_mean_size": null}}}]}